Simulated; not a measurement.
{"formula": "K2NaScAs2", "space_group": "Ibam", "property": "relaxed structure and formation energy", "method": {"name": "r²SCAN+rVV10", "program": "dft"}, "notes": ["A learned potential took the relaxation's first steps, and DFT finished it. No distortion of lower symmetry was looked for, except any that an order of spins or orbitals brings, so the crystal may be unstable against one.", "The hull is built from a list of measured and predicted phases of these elements, in the same method. Most of those were relaxed by a learned potential and then loosely by DFT, which in a few left the potential's cell as it was.", "In our tests the cohesive energies of 22 transition metals missed by 0.4 eV per atom on average, and a compound carries its elements' errors in proportion.", "Our list of phases has no other structure of this formula, so none was compared.", "The gap in r²SCAN+rVV10 is typically 20 to 30% too narrow, by our tests."], "values": {"formation_energy_eV_per_atom": -0.933, "energy_above_hull_meV_per_atom": 0, "cohesive_energy_eV_per_atom": 3.15, "band_gap_eV": 1.55, "gap_is_direct": false, "least_direct_gap_eV": 1.64, "density_g_per_cm3": 2.83, "volume_Å3_per_atom": 28.91, "magnetic_order": "none", "dimensions_of_bonding": 3, "is_polar": false, "nearest_neighbours_Å": {"Sc–As": 2.67, "Na–As": 2.97, "K–As": 3.35}, "neighbours": {"K": "5 As at 3.35 to 3.68 Å and 2 Na at 3.52 Å [1 more As at 4.17 Å]", "Na": "4 As at 2.97 Å [NaAs₄ tetrahedron, angles 97 to 121°]", "Sc": "4 As at 2.67 Å and 2 Sc at 3.38 Å [ScAs₄ tetrahedron, angles 101 to 114°]", "As": "2 Sc at 2.67 Å (79° apart), 2 Na at 2.97 Å and 5 K at 3.35 to 3.68 Å"}, "shortest_distances_of_other_pairs_Å": {"Na–Na": 3.38, "Na–Sc": 3.42, "K–Sc": 3.72}, "lowest_mixture_of_other_formulas": [{"formula": "K3ScAs2", "space_group": "Ibam", "share_of_atoms": 0.667, "formation_energy_eV_per_atom": -0.876, "structure_is_by_analogy": true}, {"formula": "Na3As", "space_group": "P6_3/mmc", "share_of_atoms": 0.222, "formation_energy_eV_per_atom": -0.544, "structure_is_from": "the Materials Project"}, {"formula": "ScAs", "space_group": "Fm-3m", "share_of_atoms": 0.111, "formation_energy_eV_per_atom": -1.612, "structure_is_from": "the Materials Project"}], "energy_above_that_mixture_meV_per_atom": -49}, "structure": {"cell": {"a": 6.841, "b": 14.99, "c": 6.766}, "sites": [["K", "8j", 0.2197, 0.18, 0], ["Na", "4a", 0, 0, 0.25], ["Sc", "4b", 0.5, 0, 0.25], ["As", "8j", 0.2139, 0.4032, 0]], "relaxed_in": "r²SCAN+rVV10", "before_relaxation": {"source": "a guess, made by putting other elements into another crystal's structure, and relaxing or resizing it with learned potentials", "space_group": "Ibam", "cell": {"a": 6.898, "b": 15.07, "c": 6.785}, "sites": [["K", "8j", 0.2223, 0.1799, 0], ["Na", "4a", 0, 0, 0.25], ["Sc", "4b", 0.5, 0, 0.25], ["As", "8j", 0.2145, 0.4035, 0]]}}, "notes_on_the_results": {"notes": ["Through its 4 As, Na shares edges with 2 Na and 2 Sc, and corners with 4 Sc. Through its 4 As, Sc shares edges with 2 Na and 2 Sc, and corners with 4 Na. That count leaves out K.", "The formation energy is relative to bcc K, bcc Na, hcp Sc (ferromagnetic in r²SCAN+rVV10, unlike the real metal; the moments lower that metal by about 40 meV per Sc atom) and grey As.", "The relaxed crystal is itself among the listed phases, one built by analogy with a form of K₂NaAlAs₂.", "No moments survive from a start with parallel spins.", "The band gap is indirect, from a point near k = (0.5, 0, 0) to the zone-boundary point k = (0, 1, 0). The least direct gap lies at the zone-boundary point k = (0.5, 0.5, 0). Here k is in the reciprocal axes of the conventional cell."], "on_the_method": {"known_error": "On compounds with a large volume per atom in our tests, it missed measured formation enthalpies by 0.06 eV per atom and volumes by 1.7% on average. Its competing phases and elements may have used any of our builds. Put on one zero, their energies agreed within 0.13 meV per atom in nine of ten, but about one magnetic run in fifty ended in another state."}}, "run_times": {"relaxation_and_ground_state": ["The learned potential PET-MAD, first guess at the structure, which DFT may not use (12 atoms): 9 s on 4 vCPUs (AMD EPYC).", "r²SCAN+rVV10 single point, 2 runs (12 atoms): 11 s (32 k-points, spin-polarised) and 22 s (120 k-points) on 4 vCPUs.", "r²SCAN+rVV10 relaxation (12 atoms, 32 k-points, 5 steps): 8 s on 16 vCPUs (Intel Xeon).", "r²SCAN+rVV10 single point with band energies (12 atoms, 32 k-points, bands at 61 k-points): 9 s on 16 vCPUs (Intel Xeon).", "r²SCAN+rVV10 single point with band energies (12 atoms, 32 k-points, bands at 26 k-points): 9 s on 4 vCPUs (AMD EPYC).", "Together these used 7.9 vCPU-minutes."]}}